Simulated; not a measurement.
{"formula": "Bi3InS6", "space_group": "Cmc2_1", "property": "band gap", "method": {"name": "HSE06, without phonons or spin–orbit coupling, but for the values that name the coupling", "program": "dft", "known_error": "In our tests on 56 compounds of Tl, Pb or Bi, HSE06 without spin–orbit coupling missed the measured gap by 0.5 eV on average, and was usually too wide."}, "notes": ["HSE06's band edges were sought on its k-mesh, at points where the ground state's bands lie at or near their edges, and where its own levels pointed to a narrower gap. So a place that symmetry doesn't fix is usually taken from those bands, and is only rough.", "The change that spin–orbit coupling makes to the gap is from HSE06 made self-consistent with it.", "In our tests on 16 gaps under 4 eV, HSE06 with the coupling was 0.2 eV narrower than measured on average, and it can be 1 eV narrower in an ionic crystal.", "Coordinates of k are in the reciprocal axes of the conventional cell."], "structure": {"cell": {"a": 11.064, "b": 13.673, "c": 6.662}, "sites": [["Bi", "4a", 0, 0.0997, 0], ["Bi", "8b", 0.1879, 0.3968, 0.0693], ["In", "4a", 0, 0.3024, 0.6058], ["S", "4a", 0, 0.2775, 0.2459], ["S", "4a", 0, 0.4632, 0.7747], ["S", "8b", 0.1617, 0.03, 0.2828], ["S", "8b", 0.1707, 0.2299, 0.7981]], "relaxed_in": "r²SCAN+rVV10", "starting_structure": "a calculated one from the Alexandria database"}, "values": {"band_gap_eV": 2.12, "gap_type": "indirect", "valence_top_at": "near k = (0.44, 0.5, 0.4)", "conduction_bottom_at": "near k = (0, 0, 0.33)", "least_direct_gap_eV": 2.23, "least_direct_gap_at": "near k = (0.33, 0, 0.2)", "band_gap_with_spin_orbit_eV": 1.46, "least_direct_gap_with_spin_orbit_eV": 1.54}, "ground_state": {"method": "r²SCAN+rVV10", "program": "dft", "energy_above_hull_meV_per_atom": 61, "band_gap_eV": 1.73, "band_gap_with_spin_orbit_eV": 1.17, "magnetic_order": "none"}, "run_times": {"this_property": ["HSE06 single point with band energies, 2 runs (20 atoms, bands at 5 k-points): 49 s (8 k-points) and 67 s (16 k-points) on 16 vCPUs (AMD EPYC).", "HSE06+SOC single point with band energies (20 atoms, 8 k-points, bands at 5 k-points): 6.7 min on 32 vCPUs (AMD EPYC).", "Together these used 4.1 vCPU-hours."]}}